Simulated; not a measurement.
{"formula": "LiYS2", "space_group": "R-3m", "property": "relaxed structure and formation energy", "method": {"name": "r²SCAN", "program": "dft", "known_error": "On compounds other than oxides and halides in our tests, it missed measured formation enthalpies by 0.06 eV per atom and volumes by 1.6% on average. Its competing phases and elements may have used one too. Put on one zero, their energies agreed within 0.13 meV per atom in nine of ten, but about one magnetic run in fifty ended in another state."}, "notes": ["A learned potential took the relaxation's first steps, and DFT finished it. No distortion of lower symmetry was looked for, except any that an order of spins or orbitals brings, so the crystal may be unstable against one.", "The hull is built from a list of measured and predicted phases of these elements, in the same method. Most of those were relaxed by a learned potential and then loosely by DFT, which in a few left the potential's cell as it was.", "In our tests the cohesive energies of 22 transition metals missed by 0.4 eV per atom on average, and a compound carries its elements' errors in proportion.", "The formation energy is relative to bcc Li, hcp Y (ferromagnetic in r²SCAN, unlike the real metal; the moments lower that metal by about 40 meV per Y atom) and orthorhombic S₈.", "The gap in r²SCAN is typically 20 to 30% too narrow, by our tests."], "values": {"formation_energy_eV_per_atom": -2.123, "energy_above_hull_meV_per_atom": 0, "cohesive_energy_eV_per_atom": 5.02, "band_gap_eV": 2.37, "gap_is_direct": false, "least_direct_gap_eV": 3.4, "density_g_per_cm3": 3.25, "volume_Å3_per_atom": 20.43, "magnetic_order": "none", "dimensions_of_bonding": 3, "is_polar": false, "nearest_neighbours_Å": {"Y–S": 2.73, "Li–S": 2.74}, "neighbours": {"Li": "6 S at 2.74 Å [LiS₆ octahedron]", "Y": "6 S at 2.73 Å [YS₆ octahedron]", "S": "3 Y at 2.73 Å and 3 Li at 2.74 Å"}, "shortest_distances_of_other_pairs_Å": {"Li–Y": 3.82, "Li–Li": 3.91, "Y–Y": 3.91}, "lowest_mixture_of_other_formulas": [{"formula": "Li3YS3", "space_group": "R-3", "share_of_atoms": 0.583, "formation_energy_eV_per_atom": -1.84, "structure_is_from": "Alexandria"}, {"formula": "Y2S3", "space_group": "Ia-3", "share_of_atoms": 0.417, "formation_energy_eV_per_atom": -2.408, "structure_is_by_analogy": true}], "energy_above_that_mixture_meV_per_atom": -46}, "structure": {"cell": {"a": 3.909, "c": 18.524}, "sites": [["Li", "3a", 0, 0, 0], ["Y", "3b", 0, 0, 0.5], ["S", "6c", 0, 0, 0.2499]], "relaxed_in": "r²SCAN", "before_relaxation": {"source": "a calculated one from the Materials Project", "space_group": "R-3m", "cell": {"a": 3.907, "c": 18.405}, "sites": [["Li", "3a", 0, 0, 0], ["Y", "3b", 0, 0, 0.5], ["S", "6c", 0, 0, 0.2504]]}}, "notes_on_the_results": {"notes": ["Through its 6 S, Li shares edges with 6 Li and 6 Y, and corners with 6 Y. Through its 6 S, Y shares edges with 6 Li and 6 Y, and corners with 6 Li.", "The Y₂S₃ in the mixture lies 9 meV per atom below a measured form, which is in space group P2_1/m (COD 4030479).", "Another structure of this formula, one from the Materials Project in space group I4_1/amd, lies 6 meV per atom above the crystal.", "The relaxed crystal is itself among the listed phases, one from the Materials Project, and the Materials Project or the COD lists a sample in its space group.", "No moments survive from a start with parallel spins.", "The band gap is indirect, from a point near k = (0.06, 0.04, 0) to the zone-boundary point k = (0, 0.5, 1). The least direct gap lies at the zone-boundary point k = (0, 0.5, 1). Here k is in the reciprocal axes of the conventional cell."]}, "run_times": {"relaxation_and_ground_state": ["r²SCAN single point, 2 runs (4 atoms): 5 s (108 k-points, spin-polarised) and 5 s (500 k-points) on 4 vCPUs (AMD EPYC).", "r²SCAN relaxation (4 atoms, 108 k-points, 5 steps): 6 s on 4 vCPUs (AMD EPYC).", "r²SCAN single point with band energies, 4 runs (4 atoms, 108 k-points): from 3 s (bands at 16 k-points) to 7 s (bands at 88 k-points) on 4 vCPUs (AMD EPYC), summing to 18 s.", "Together these used 2.3 vCPU-minutes."]}}